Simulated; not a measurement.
{"formula": "Fr4ReN3", "space_group": "C2/c", "property": "point defect", "of": {"defect": "N vacancy", "site": ["N", "4e", 0, 0.8492, 0.25]}, "method": {"name": "HSE06 supercell at one k-point, with the atoms held where r²SCAN+rVV10 left them after a search in PBEsol, and corrected for its size", "program": "VASP 6.6.1, with our DFT code for the band gap and the permittivities, and pydefect 0.10.1 for the correction", "known_error": "Seven anion vacancies' levels were 0.5 eV from measured ones on average."}, "notes": ["VASP then ran HSE06 on four of the defect's structures and on the perfect cell, with the atoms held. Those are the states that were stable in r²SCAN or might become so, and the hybrid hasn't tested any other charge. The valence-band top is the perfect cell's highest level, moved by r²SCAN's step from its k-point to the true top, and the gap of 2.3 eV is HSE06's by our DFT code. These values leave out spin–orbit coupling, which hardly changes the ground state's gap.", "Each charge's spin was chosen at a k-point that splits degenerate levels, and in PBEsol unless another came close there, so a higher one may be the true one.", "The remaining notes are on the crystal's structure and ground state.", "Nearly all the compounds of Fr from which the hull is built are copies of like elements' compounds, so a missing competing phase is likelier than usual.", "The gap in r²SCAN+rVV10 is typically 20 to 30% too narrow, by our tests."], "caution": "Some of these results are doubtful; see the notes after them.", "values": {"host_band_gap_eV": 2.28, "stable_charges": [1, 0], "transition_levels": [{"charges": "+1/0", "above_valence_band_eV": 1.65, "below_conduction_band_eV": 0.63}]}, "structure": {"cell": {"a": 13.58, "b": 7.297, "c": 11.791, "beta": 123.33}, "sites": [["Fr", "8f", 0.0895, 0.1593, 0.456], ["Fr", "8f", 0.2197, 0.358, 0.1368], ["Re", "4e", 0, 0.6026, 0.25], ["N", "4e", 0, 0.8492, 0.25], ["N", "8f", 0.1375, 0.4801, 0.3281]], "relaxed_in": "r²SCAN+rVV10", "starting_structure": "a guess, made by putting other elements into another crystal's structure, with its cell estimated from like compounds, by learned potentials and a fit to DFT's volumes"}, "ground_state": {"method": "r²SCAN+rVV10", "program": "our DFT code", "energy_above_hull_meV_per_atom": 0, "magnetic_order": "none"}, "notes_on_the_results": {"notes": ["The perfect crystal gains by a distortion that a defect or a carrier set off in another calculation, so it is probably unstable at 0 K, and these numbers are for the undistorted form.", "Charges from +3 to −1 were calculated, in a supercell of 48 atoms whose images lie 11.8 Å apart. There, at one mean-value k-point, away from Γ, VASP relaxed ten defect structures with PBEsol, and then, with r²SCAN+rVV10, the best at each charge that the defect held. A relaxation stops, often at its first step in the second functional, once it is predicted to gain under 4 meV more in the first or 8 meV in the second, and that gain is counted. One that runs out of steps may have up to 50 meV left. The size correction (after Kumagai and Oba) uses a static permittivity taken as 9.1 to 12.0 by axis. In our DFT code's perturbation theory with r²SCAN a polar vibration is too near zero in frequency to fix the permittivity, and that vibration is taken as real and very soft. Of three sites it is on the one that is lowest at a charge of +1, by 0.06 and 0.06 eV in PBEsol. Its other charges were started only there, and on another site its levels may differ.", "As the Fermi level rises through the gap, the defect's charge goes from +1 to 0. (+1/0) lies 1.65 eV above the valence-band top and 0.63 eV below the conduction-band bottom. No negative state was found to be stable in the gap (though the crossing (0/−1) lies only 0.14 eV inside the conduction band).", "Counting from the valence-band top, the study from r²SCAN+rVV10's energies, in the same gap, has (+2/+1) at 0.14 eV; (+1/0) at 1.57 eV.", "At a charge of +1, with two unpaired electrons and 90% of the atoms' spin on one Re, its nearest Re (at first 1.80 Å away) moves about 0.05 Å inwards. At a charge of 0, with one unpaired electron and 82% of the atoms' spin on one Re, its nearest Re (at first 1.80 Å away) moves by under 0.05 Å on average.", "At a charge of +2, HSE06 leaves a force of 1.3 eV/Å, net of any in the perfect cell, on an atom of a localised state that misses being stable by 0.06 eV, so that state might gain up to some tenths of an eV by relaxing.", "The remaining notes are on the crystal's structure and ground state.", "The crystal's relaxation began in space group Cc with 16 atoms in the primitive cell, and ended within 0.03 Å of the higher symmetry of space group C2/c."]}, "run_times": {"this_property": ["Our DFT code, r²SCAN single point (16 atoms, 24 k-points): 47 s on 4 vCPUs (Intel Xeon).", "Our DFT code, r²SCAN single point (16 atoms, 75 k-points): 38 s on 16 vCPUs (Intel Xeon).", "Our DFT code, r²SCAN single point with band energies (16 atoms, 24 k-points, bands at 64 k-points): 77 s on 16 vCPUs (Intel Xeon).", "Our DFT code, r²SCAN single point with band energies, 2 runs (16 atoms): 1.7 min (24 k-points, bands at 20 k-points) and 1.9 min (48 k-points, bands at 4 k-points) on 4 vCPUs (Intel Xeon).", "Our DFT code, HSE06 single point with band energies (16 atoms, 18 k-points, bands at 1 k-point): 5.5 min on 32 vCPUs (Intel Xeon).", "Our DFT code, r²SCAN DFPT Γ-point phonons, permittivity and Born charges with their ground state (16 atoms, 32 k-points, 192-point k-mesh for the field's response in a reduced basis): 97 min on 16 vCPUs (Intel Xeon).", "pydefect, finite-size charge corrections, 15 runs: 2 to 4 s each on 4 vCPUs, summing to 41 s.", "Its runs, timed or not, include those on the perfect crystal, and the semilocal search for the defect's structures."]}}